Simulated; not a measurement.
{"formula": "Ag2ScInO4", "space_group": "P-3m1", "property": "point defect", "of": {"defect": "Sc vacancy"}, "method": {"name": "r²SCAN supercell at one k-point, searched from several starting structures in PBEsol, corrected for its size, and set against HSE06's band edges", "program": "VASP 6.6.1, with our DFT code for the band edges and the permittivity, and pydefect 0.10.1 for the correction", "known_error": "This sort of defect wasn't checked systematically, but donors' levels deeper than 0.1 eV were 0.4 eV from measured ones on average, and anion vacancies' 0.6 eV, and localised holes were up to 0.8 eV too deep; formation energies were 0.5 eV off for Schottky and Frenkel pairs, nearly all in halides, and a like calculation of neutral oxygen vacancies was 0.8 eV off."}, "notes": ["Charges from +1 to −3 were calculated, in a supercell of 72 atoms whose images lie 9.7 Å apart. There, at one mean-value k-point, away from Γ, VASP relaxed 25 defect structures with PBEsol, and then, with r²SCAN, the best at each charge that the defect held. A relaxation stops, often at its first step in the second functional, once it is predicted to gain under 4 meV more in the first or 8 meV in the second, and that gain is counted. One that runs out of steps may have up to 50 meV left. The size correction (after Kumagai and Oba) uses a static permittivity of 7.9 to 11.8 by axis.", "At a charge of −1 or above, the vacancy's holes can bond the anions around it in many ways. So further starting structures brought those anions together, or moved one towards the empty site. The most promising new structures, if any, were also relaxed in r²SCAN, and count where it finds them clearly lower. A still lower one isn't ruled out.", "The remaining notes are on the crystal's structure and ground state.", "r²SCAN puts Cu's and Ag's filled d levels too high, so such a compound's gap is typically 0.8 to 1.5 eV too narrow, and can close."], "caution": "Some of these results are doubtful; see the notes after them.", "structure": {"cell": {"a": 3.243, "c": 12.524}, "sites": [["Ag", "2d", "1/3", "2/3", 0.246], ["Sc", "1a", 0, 0, 0], ["In", "1b", 0, 0, 0.5], ["O", "2d", "1/3", "2/3", 0.0805], ["O", "2d", "1/3", "2/3", 0.4126]], "relaxed_in": "r²SCAN", "starting_structure": "a calculated one from the Open Quantum Materials Database"}, "values": {"host_band_gap_eV": 2.18, "stable_charges": [1, -1, -2, -3], "further_charges_may_be_stable": true, "transition_levels": [{"charges": "+1/-1", "above_valence_band_eV": 0.23, "below_conduction_band_eV": 1.95}, {"charges": "-1/-2", "above_valence_band_eV": null, "below_conduction_band_eV": null}, {"charges": "-2/-3", "above_valence_band_eV": 1.32, "below_conduction_band_eV": 0.85, "kind": "hole localised at the defect"}], "formation_energy_with_fermi_level_at_valence_band_top_eV": {"+1": 5.8, "-1": 6.26, "-2": 6.69, "-3": 8.02}, "formation_energy_with_fermi_level_in_mid_gap_eV": 4.51, "growth_for_these_energies": {"chemical_potentials_from_elements_at_0_K_eV": {"Sc": -8.61}, "in_equilibrium_with": ["elemental Ag", "solid AgInO₂ from the Materials Project", "solid AgScO₂ from the Materials Project", "solid In₂O₃ from the Materials Project"]}, "unpaired_electrons": {"+1": 0, "-1": 0, "-2": 1, "-3": 0}, "capture_of_a_carrier": {"charge_before": -2, "captures": "electron", "zero_phonon_line_eV": 0.85, "relaxation_energy_eV": 0.62, "mean_phonon_energy_meV": 51, "huang_rhys_factor": 12.2, "classical_barrier_to_nonradiative_capture_eV": 0.02, "emission_peak_if_radiative_eV": null, "emission_width_at_300_K_eV": null}}, "ground_state": {"method": "r²SCAN", "program": "our DFT code", "energy_above_hull_meV_per_atom": 3, "magnetic_order": "none"}, "notes_on_the_results": {"notes": ["Aligned by the mean electrostatic potential, HSE06's valence-band top lies 0.64 eV below r²SCAN's, and its conduction-band bottom 0.29 eV above r²SCAN's, whose gap is 1.26 eV with the supercell's settings. Unless it is said below, a deep level stays put while those edges move, so its depth changes by that edge's shift.", "The level (+1/−1) is where those two charges cross, but the charge 0 may be stable between them, since its hole might trap itself in so polar a crystal, and no distortion that would trap it was calculated. The charge of +1 may not be stable at all, since the state at a charge of 0 may lie lower. The level (−1/−2) isn't settled, since if the localised hole comes out too deep, it comes out too near the valence band. The crossing (−1/−3) doesn't depend on that, and lies 0.88 eV above the valence-band top. At the level (−2/−3) the hole is localised on a single O (one with 1 Ag and 2 Sc neighbours). Its energy is taken from the orbital that it empties, in the distorted cell with that orbital filled, since r²SCAN would spread it out, and moves with the valence-band top from r²SCAN to HSE06.", "At a charge of −3, its 6 nearest O (at first 2.13 Å away) move about 0.3 Å outwards. At a charge of −1, its 6 nearest O (at first 2.13 Å away) move by up to 0.4 Å outwards and 0.4 Å inwards, and two O have formed a bond of 1.54 Å. At a charge of +1, one O atom nearby moves 1.7 Å towards the site, and then has 2 O at 1.50 Å. At a charge of −2 the defect has the localised hole. 61% of its orbital is on one O, with 15% on one Ag nearby. The O's bond to Ag, of 2.00 Å, shortens by 0.01 Å, and its 2 bonds to Sc, of 2.03 Å, lengthen by 0.14 Å.", "By these energies the crystal can't form from O₂ at 1000 K and 1 bar (−1.10 eV for O), so, of the growths that its competing phases allow, the one that needs the least of that gas is taken, whether or not it is the best. These energies put the crystal 3 meV per atom above its competing phases of other formulas, which is within the functional's error, so it is taken as level with them, which narrows the chemical potentials' range or fixes them.", "At a charge of −2 the defect can capture an electron from the conduction-band bottom, which frees 0.85 eV. The atoms then move, by 1.8 amu^½ Å in mass-weighted distance, and give 0.62 eV to phonons, so the emission peaks at 0.24 eV. Of that relaxation, 0.22 eV is the correction for the cell's size, mostly for the ions' polarisation beyond it. The motion and its forces are only those within the cell. By the forces that set off that motion, the phonons' mean energy is 51 meV, and so the Huang–Rhys factor is 12. That makes the band 0.42 eV wide at half its height in the cold, and 0.48 eV at 300 K. The two states' parabolas cross 0.02 eV up, which is the classical barrier to capture without light. Any error in HSE06's gap passes into these energies. Stiff modes rule the phonons' mean energy, so the Huang–Rhys factor is a lower bound. By these energies so much of what the capture frees goes to phonons that it would hardly give light, so its peak and width are only for information. In our tests in GaN, this method's emission peaks were 0.15 to 0.9 eV too low.", "These further numbers aren't settled. With a calculated band mass of 0.78 free-electron masses, a hydrogen-like model would bind the hole at a charge of 0 by roughly 0.1 eV.", "These numbers aren't settled, and are only for information. Counted from the valence-band top, the runs put the level (−1/−2) at 0.43 eV.", "The size correction reaches 2.1 eV, so the energy at a charge of −3 is less sure. The level (+1/−1) lies inside r²SCAN's own valence band, and would leave the gap if it moved with that edge to HSE06's. Only the nearest neighbours are listed, so longer bonds may be left out."]}, "run_times": {"this_property": ["Our DFT code, r²SCAN single point (8 atoms, 98 k-points): 7 s on 4 vCPUs (Intel Xeon).", "Our DFT code, HSE06 single point with band energies (8 atoms, 225 k-points, bands at 2 k-points): 63 s on 16 vCPUs (AMD EPYC).", "Our DFT code, r²SCAN single point with band energies (8 atoms, 225 k-points, bands at 4 k-points): 7 s on 4 vCPUs (Intel Xeon).", "Our DFT code, r²SCAN DFPT Γ-point phonons, permittivity and Born charges with their ground state (8 atoms, 225 k-points, further k-points of its own for the field's response): 25 s on 16 vCPUs (AMD EPYC).", "pydefect, finite-size charge corrections, 33 runs: 2 to 5 s each on 4 vCPUs, summing to 81 s.", "Its runs, timed or not, include those on the perfect crystal, and any on an element, but not those behind its hull of competing phases."]}}